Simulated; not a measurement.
{"step": "TiCpCl3* + H* → TiCpCl2* + HCl*", "abbreviations": {"Cp": "cyclopentadienyl, C5H5"}, "face": "γ-TiAl(110)", "about": "Part of a network of reactions for the thermal atomic layer deposition of TiAl on itself. The slab was cut from the crystal at rev-vdW-DF2's lattice (a = 2.808, c = 4.064 Å), and is 8.4 Å thick, with its lowest 57% of atoms held and Al outermost. Its indices are those of the usual four-atom cell, whose a is √2 times that one. In rev-vdW-DF2 it had the lowest surface energy, by only 1 to 3%, of 8 endings of 5 low-index faces that aren't polar, each in its smallest cell, at chemical potentials midway between those of the film's equilibria with its two neighbouring solids. In rev-vdW-DF2's tests of this slab with Cl, CO and an adatom, a finer k-mesh than the energies' moved an energy of adsorption by up to 0.02 eV (1.3%), a wider cell (where the site was the same) by 0.02 eV (1.4%), and more held layers by 0.09 eV (6.0%), where the percentages are of those energies' mean size. The film is taken to be this form of the crystal, though it may grow in another, or be amorphous. The clean slab has no moment in rev-vdW-DF2, but r²SCAN+rVV10 has a magnetic state that is 5 meV an atom lower, which isn't used.", "method": "Plane-wave PAW DFT in our DFT code. rev-vdW-DF2 made the structures and vibrations, from starts that learned potentials proposed, and r²SCAN+rVV10, optB88-vdW and RPBE are single points on those structures. optB88-vdW is close kin to rev-vdW-DF2, so their agreement shows little, and RPBE has no dispersion, so it binds large fragments too weakly. A star marks what is adsorbed. Each fragment is alone in its cell on a clean face, where a film that grows is crowded and rough. Energies are electronic, with no zero-point energy unless they say so. The slab is Al48Ti36, with its lowest 48 atoms held, in a cell of 1.37 nm² by 27.5 Å, with a dipole correction. Its k-mesh is 2×2 shifted for structures and 3×3 for energies, which are extrapolated from a Gaussian smearing of 0.2 eV. Each energy had a search for lower electronic states. rev-vdW-DF2's also tested for a magnet, and the other methods have spin only where it found one. Wavenumbers are with the slab held still, so by the reduced mass the stretch of a bond to one of its atoms is too low, by up to about half where that atom is much the lighter. Reactants and products are each at their lowest found, and apart, from runs that aren't among those timed here. For a metal complex that any cycle doses, a whole silane, H2, O2, O3 and N2O, that is only among the forms in which it lands from the gas. Atoms count as bonded within 1.22 times the sum of their covalent radii plus 0.1 Å, and hollows of different stacking aren't told apart.", "search": "The learned potential PET-MAD began 36 scans and 80 guesses with the bonds half made, and refined the lowest. Another learned potential climbed from 32 copies of the lowest tops. DFT tried 1 of the lowest paths, and a lower one may exist. Moves between sites and conformers are taken to be faster than the step. One calculator jumped between all these structures, which is the likely cause of any warning on its trajectory's energy.", "known_errors": ["Against 15 barriers of small molecules on Ru, Rh, Ir and NiAl, derived from measurements (three are those of functionals that match molecular beams, one of them RPBE), the mean absolute error was 0.41 eV (46% of the mean size) in rev-vdW-DF2, 0.50 (55%) in r²SCAN+rVV10, 0.35 (39%) in optB88-vdW and 0.16 (18%) in RPBE. On average rev-vdW-DF2 put the 7 from the gas 0.56 eV (77%) too low, the 5 splittings on the surface 0.29 eV (31%) too low and the 3 recombinations 0.28 eV (22%) too high. In rev-vdW-DF2, 29 differences between them of over 0.2 eV (0.87 on average) were 58% off, and 86% had the right sign. So rev-vdW-DF2 missed our pass mark (0.2 eV and 25%, with differences under 50% off and 85% right in sign). RPBE met it. Trends between faces are barely tested. No measured case had a halogen, a precursor or a large ligand, or was on Mo or a silicide.", "In all 26 whole reactions that were checked against tabulated enthalpies (of metal halides, carbonyls and RuO₄), all four methods put the way from the gaseous precursor to the film too far uphill, by a mean 1.6 to 1.9 eV a molecule (47% to 57% of the mean size). Their spread doesn't show this error, and how it's shared among the steps is unknown.", "A random 162 steps were searched again on PET-MAD alone, about three times as hard and from another seed. In rev-vdW-DF2 its top was over 0.1 eV lower (about 14% of a typical barrier) in 24, and that much higher in 11. Only 10 of the lower ones were converged saddles that lead to the products, and those were at most 0.5 eV lower.", "As a test of the program alone, VASP made r²SCAN+rVV10 single points on the same structures for 1099 steps of smaller fragments without spin. Its barriers differed from our DFT code's by a mean 0.004 eV (0.6% of their mean size), and by at most 0.03."], "outcome": "On the lowest proposed path DFT couldn't converge this step's saddle, so the barrier is only an estimate, which may be too high or too low. The top is no stationary point: DFT relaxed it with its reacting coordinates held where PET-MAD's path was highest, and with springs on any other bond within the adsorbate that was about to part. ", "reaction_energy_eV": {"rev-vdW-DF2": 0.79, "r²SCAN+rVV10": 0.84, "optB88-vdW": 0.94, "RPBE": 1.05, "range": "0.26 eV, 29% of their mean size (0.15 eV without RPBE)", "signs": "agree"}, "in_rev-vdW-DF2": {"apart": {"TiCpCl3*": "Cl to 1 Al (×2)", "H*": "H to 1 Al and 2 Ti", "TiCpCl2*": "Ti to 4 Al and 1 Ti; Cl to 1 Al (×2)", "HCl*": "no bond to the slab"}, "at_the_top": {"bonds_to_the_slab_Å": {"Ti1–Ti(s)": [2.97], "Ti1–Al(s)": [2.98, 2.98, 3.04, 3.06], "Cl12–Al(s)": [2.29], "Cl13–Al(s)": [2.3]}, "own_bonds_Å": {"Ti1–C2": 2.4, "Ti1–C4": 2.37, "C2–C4": 1.43, "Ti1–C6": 2.39, "C4–C6": 1.42, "Ti1–C8": 2.4, "C6–C8": 1.42, "Ti1–C10": 2.43, "C2–C10": 1.41, "C8–C10": 1.42, "Ti1–Cl12": 2.53, "Ti1–Cl13": 2.53, "Cl14–H15": 1.29}, "bader_charge_e": -0.82, "bader_charges_e": {"Ti1": 1.31, "C2": -0.11, "C4": -0.17, "C6": -0.16, "C8": -0.2, "C10": -0.1, "Cl12": -0.8, "Cl13": -0.8, "Cl14": -0.34}, "work_function_eV": {"clean": 4.29, "with_it": 4.26}, "d_band_centre_of_the_bonded_atoms_when_clean_eV": 1.13, "moment_of_the_cell_μB": 0.5, "largest_move_of_a_slab_atom_Å": 0.16, "wavenumbers_cm-1": "380i 288i 19 42 46 60 65 84 95 99 123 156 163 181 200 244 260 301 303 346 580 590 785 795 818 824 828 878 912 1002 1009 1054 1057 1123 1247 1356 1362 1418 1429 2708 3101 3111 3125 3152 3164", "structure_Å": "Ti1 0.00 0.00 1.74; C2 0.47 -0.63 4.01; H3 1.02 0.06 4.65; C4 1.05 -1.60 3.14; H5 2.11 -1.82 3.04; C6 -0.02 -2.27 2.48; H7 0.08 -3.09 1.77; C8 -1.24 -1.69 2.91; H9 -2.24 -2.03 2.65; C10 -0.93 -0.69 3.87; H11 -1.65 -0.06 4.39; Cl12 1.80 1.63 2.43; Cl13 -1.60 1.84 2.38; Cl14 -5.04 -0.67 3.04; H15 -4.45 -0.56 1.90; Ti(s) 0.00 0.15 -1.24; Al(s) 2.08 -1.24 0.01; Al(s) -2.10 -1.22 0.02; Al(s) 2.07 1.56 0.15; Al(s) -2.10 1.56 0.15"}}, "notes": ["TiCpCl3* is taken as it lands from the gas, with no full bond from its Ti to the slab. A form with one may be much lower, and may be the one in which it lands on another face.", "In r²SCAN+rVV10 the top lies below the reactants or the products, so the barrier is only the rise to the higher of those."], "doubts": ["Some of these results are doubtful; see the notes after them."], "notes_on_the_results": {"doubts": ["TiCpCl3* has a moment, but r²SCAN+rVV10 would make the whole slab a magnet. So that method ran without spin, and its energy includes rev-vdW-DF2's change with spin, of -0.10 eV.", "TiCpCl3* has a moment in RPBE that differs from rev-vdW-DF2's by over 2 μB, so that energy may include the slab's own magnetism.", "TiCpCl2* has a moment, but r²SCAN+rVV10 would make the whole slab a magnet. So that method ran without spin, and its energy includes rev-vdW-DF2's change with spin, of -0.02 eV.", "TiCpCl2* has a moment in RPBE that differs from rev-vdW-DF2's by over 2 μB, so that energy may include the slab's own magnetism.", "The top has a moment, but r²SCAN+rVV10 would make the whole slab a magnet. So that method ran without spin, and its energy includes rev-vdW-DF2's change with spin, of -0.01 eV.", "The top has a moment in RPBE that differs from rev-vdW-DF2's by over 2 μB, so that energy may include the slab's own magnetism."]}, "run_times": ["a search for a fragment's poses with the learned potential PET-MAD (98 atoms): 738 s on 16 vCPUs (AMD EPYC).", "a search for a step's saddles with the learned potential PET-MAD (99 atoms): 4,125 s on 16 vCPUs (AMD EPYC).", "rev-vdW-DF2 search for a saddle and its ends in our DFT code, with the learned potential PET-MAD choosing the steps (99 atoms): 1,237 s on 16 vCPUs (AMD EPYC).", "rev-vdW-DF2 relaxation of a slab in our DFT code (84 atoms): 24 s on 16 vCPUs (AMD EPYC).", "rev-vdW-DF2 single point on a slab in our DFT code, with a search for lower electronic states, 4 runs (84 to 99 atoms): 22 to 815 s each on 16 vCPUs (AMD EPYC, Intel Xeon).", "r²SCAN+rVV10 single point on a slab in our DFT code, with a search for lower electronic states, 2 runs (84 to 99 atoms): 122 to 226 s each on 16 vCPUs (AMD EPYC, Intel Xeon).", "optB88-vdW single point on a slab in our DFT code, with a search for lower electronic states, 2 runs (84 to 99 atoms): 37 to 448 s each on 16 vCPUs (AMD EPYC, Intel Xeon).", "RPBE single point on a slab in our DFT code, with a search for lower electronic states, 2 runs (84 to 99 atoms): 27 to 1,921 s each on 16 vCPUs (AMD EPYC, Intel Xeon).", "searches for saddles and their ends with a learned potential, and not DFT (99 atoms): 21 s on one shared H100.", "rev-vdW-DF2 force constants of an adsorbate by finite differences in our DFT code, 3 runs (99 atoms): 839 to 1,270 s each on 16 vCPUs (AMD EPYC, Intel Xeon)."]}